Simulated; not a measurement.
{"formula": "FeZr2S4", "space_group": "Cm", "property": "altermagnetism and spin splitting", "method": {"name": "r²SCAN", "program": "dft", "known_error": "Its classing of a given order agreed with a second analysis for all 137 antiferromagnets in our tests, so it is as sure as the calculated order and structure."}, "notes": ["These values belong to the calculated collinear order, which may well not be the real one, and another order would have others.", "The remaining notes are on the crystal's structure and ground state.", "r²SCAN's large moments can open a gap in a chalcogenide or pnictide of Fe, Co or Ni that is really a metal, as FeSe is, though a real gap may also be over twice as wide.", "r²SCAN can choose the wrong magnetic order, or give one to a crystal that really has none.", "r²SCAN puts the magnetic metals Cr, Fe and Co too low in energy beside many of their compounds, so this crystal's energy above the hull may be too high."], "caution": "The crystal's structure or ground state is in some doubt; see the notes after the results.", "structure": {"cell": {"a": 13.494, "b": 3.693, "c": 6.325, "beta": 117.74}, "sites": [["Fe", "2a", 0, 0, 0], ["Zr", "2a", 0.1819, 0, 0.859], ["Zr", "2a", 0.6765, 0, 0.3302], ["S", "2a", 0.0573, 0, 0.3978], ["S", "2a", 0.3055, 0, 0.3041], ["S", "2a", 0.5501, 0, 0.8729], ["S", "2a", 0.8042, 0, 0.804]], "relaxed_in": "r²SCAN", "starting_structure": "a calculated one from the Materials Project"}, "values": {"is_altermagnet": false, "largest_spin_moment_within_a_sphere_μB": 2.55}, "ground_state": {"method": "r²SCAN", "program": "dft", "energy_above_hull_meV_per_atom": 25, "magnetic_order": "antiferromagnetic"}, "notes_on_the_results": {"notes": ["In the calculated order, spins are opposed in all of the Fe–Fe pairs at 3.69 Å. The real crystal's pattern can be another.", "It isn't an altermagnet, since a translation takes one spin's atoms to the other's, which makes the two spins' bands the same at every k-point. None of the orders that were searched is one.", "The remaining notes are on the crystal's structure and ground state.", "Learned potentials relaxed some other structures of this formula and put them higher, and DFT didn't calculate them, so one may still be lower.", "A non-collinear magnetic order, of which none was calculated, is likely to be lower."]}}